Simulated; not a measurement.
{"formula": "SrLaAsSe", "space_group": "R3m", "property": "point defect", "of": {"defect": "C on As's site"}, "method": {"name": "r²SCAN+rVV10 supercell at one k-point, searched from several starting structures in PBEsol, corrected for its size, and set against HSE06's band edges", "program": "VASP 6.6.1, with our DFT code for the band edges and the permittivity, and pydefect 0.10.1 for the correction", "known_error": "Twenty-four acceptors' levels were 0.26 eV from measured ones on average, and mostly too deep; formation energies were 0.5 eV off for Schottky and Frenkel pairs, nearly all in halides, and a like calculation of neutral oxygen vacancies was 0.8 eV off."}, "notes": ["Charges from +1 to −1 were calculated, in a supercell of 48 atoms whose images lie 11.7 Å apart. There, at one mean-value k-point, away from Γ, VASP relaxed eight defect structures with PBEsol, and then, with r²SCAN+rVV10, the best at each charge that the defect held. A relaxation stops, often at its first step in the second functional, once it is predicted to gain under 4 meV more in the first or 8 meV in the second, and that gain is counted. One that runs out of steps may have up to 50 meV left. The size correction (after Kumagai and Oba) uses a static permittivity of 14.8 to 19.6 by axis.", "Only the nearest neighbours are listed, so longer bonds may be left out.", "The remaining notes are on the crystal's structure and ground state.", "The gap in r²SCAN+rVV10 is typically 20 to 30% too narrow, by our tests."], "caution": "Some of these results are doubtful; see the notes after them.", "structure": {"cell": {"a": 4.402, "c": 21.583}, "sites": [["Sr", "3a", 0, 0, 0], ["La", "3a", 0, 0, 0.4933], ["As", "3a", 0, 0, 0.753], ["Se", "3a", 0, 0, 0.2456]], "relaxed_in": "r²SCAN+rVV10", "starting_structure": "a calculated one from the Alexandria database"}, "values": {"host_band_gap_eV": 1.36, "stable_charges": [0, -1], "transition_levels": [{"charges": "0/-1", "above_valence_band_eV": 0.68, "below_conduction_band_eV": 0.68}], "formation_energy_with_fermi_level_at_valence_band_top_eV": {"0": 1.81, "-1": 2.49}, "formation_energy_with_fermi_level_in_mid_gap_eV": 1.81, "growth_for_these_energies": {"favours_the_defect": "most", "chemical_potentials_from_elements_at_0_K_eV": {"C": -0.28, "As": -3.23}, "in_equilibrium_with": ["the phases into which the crystal would decompose, in its place", "solid LaAs from the Materials Project", "solid SrSe from the Materials Project", "solid LaC₂ from the Materials Project", "solid La₆As₅Se from Alexandria", "solid Sr₃LaAs₃ from Alexandria"]}, "unpaired_electrons": {"0": 1, "-1": 0}, "capture_of_a_carrier": {"charge_before": -1, "captures": "hole", "zero_phonon_line_eV": 0.68, "relaxation_energy_eV": 0.39, "mean_phonon_energy_meV": 24, "huang_rhys_factor": 16.3, "classical_barrier_to_nonradiative_capture_eV": 0.05, "emission_peak_if_radiative_eV": null, "emission_width_at_300_K_eV": null}}, "ground_state": {"method": "r²SCAN+rVV10", "program": "our DFT code", "energy_above_hull_meV_per_atom": 65, "magnetic_order": "none"}, "notes_on_the_results": {"notes": ["Aligned by the mean electrostatic potential, HSE06's valence-band top lies 0.18 eV below r²SCAN+rVV10's, and its conduction-band bottom 0.08 eV above r²SCAN+rVV10's, whose gap is 1.10 eV with the supercell's settings. Unless it is said below, a deep level stays put while those edges move, so its depth changes by that edge's shift.", "At a charge of −1, it has 3 La at 2.50 Å and 3 Sr at 3.31 to 3.34 Å, where As had 3 La at 3.00 Å and 3 Sr at 3.15 Å, and lies 0.4 Å off the site. At a charge of 0, with one unpaired electron and 66% of the atoms' spin on one C, it has 3 La at 2.47 to 2.64 Å, where As had 3 La at 3.00 Å and 3 Sr at 3.15 Å (of which 3 Sr are now 3.39 to 3.49 Å away), and lies 0.5 Å off the site.", "These energies put the crystal 65 meV per atom above its competing phases of other formulas, so it is taken as level with them, which narrows the chemical potentials' range or fixes them.", "At a charge of −1 the defect can capture a hole from the valence-band top, which frees 0.68 eV. The atoms then move, by 2.9 amu^½ Å in mass-weighted distance, and give 0.39 eV to phonons, so the emission peaks at 0.29 eV. Of that relaxation, 0.13 eV is the correction for the cell's size, mostly for the ions' polarisation beyond it. The motion and its forces are only those within the cell. By the forces that set off that motion, the phonons' mean energy is 24 meV, and so the Huang–Rhys factor is 16. That makes the band 0.23 eV wide at half its height in the cold, and 0.35 eV at 300 K. The two states' parabolas cross 0.05 eV up, which is the classical barrier to capture without light. Any error in HSE06's gap passes into these energies. Stiff modes rule the phonons' mean energy, so the Huang–Rhys factor is a lower bound. By these energies so much of what the capture frees goes to phonons that it would hardly give light, so its peak and width are only for information. In our tests in GaN, this method's emission peaks were 0.15 to 0.9 eV too low.", "Much of the conduction-band bottom lies on La, whose 4f levels r²SCAN+rVV10 misplaces, so the defect's levels are less sure than usual.", "No growth is in equilibrium with so unstable a crystal. Its own atoms' chemical potentials are on average 0.07 eV higher than those that are used, and one element's may be many times that, which would shift the formation energies, but not the levels."]}, "run_times": {"this_property": ["Our DFT code, r²SCAN single point, 2 runs (4 atoms): 5 s (108 k-points) and 9 s (338 k-points) on 4 vCPUs (AMD EPYC).", "Our DFT code, r²SCAN single point with band energies, 3 runs (4 atoms): from 5 s (108 k-points, bands at 8 k-points) to 11 s (108 k-points, bands at 69 k-points) on 4 vCPUs (AMD EPYC), summing to 24 s.", "Our DFT code, HSE06 single point (4 atoms, 108 k-points): 16 s on 16 vCPUs (AMD EPYC).", "Our DFT code, r²SCAN DFPT Γ-point phonons, permittivity and Born charges with their ground state (4 atoms, 196 k-points, further k-points of its own for the field's response): 23 s on 16 vCPUs (AMD EPYC).", "pydefect, finite-size charge corrections, 13 runs: 2 to 4 s each on 4 vCPUs, summing to 34 s.", "Its runs, timed or not, include those on the perfect crystal, and any on an element, but not those behind its hull of competing phases."]}}